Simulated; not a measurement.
{"formula": "Zn12InAl6", "space_group": "R-3m", "property": "orbital make-up of the electronic states", "method": {"name": "r²SCAN, with Löwdin's projections of the states", "program": "our DFT code", "known_error": "In our tests on 61 crystals, our DFT code and VASP agreed within 0.05 eV on a centre and 1 point on a share nine times in ten, but another choice of orbitals often changes a share by 10 to 60% of itself, and typically moves a centre by 0.1 eV, or by 0.3 for an early metal's d and 0.7 for a metal's p."}, "notes": ["Our DFT code projects the states on free atoms' orbitals, made orthogonal by Löwdin's method, and our own script averages over energy, so counts and shares are approximate.", "A shell's centre is the mean energy of the middle 80% of its filled states, over all its element's atoms, and its marks are the means around their 10% and 90% points. Its count includes its share of the bonds, so a formally empty shell has one too.", "In our tests against measurement (in arXiv:1505.05245 and arXiv:2007.11150), r²SCAN put the d states of Zn and Cd 1.6 to 3.2 eV too high.", "Energies are from the Fermi level, and states are counted down to −17 eV. A shell may have gaps between its marks, so its centre is a mean and needn't be a level. Weight in a distant band can pull a mark far out, and the centre too.", "Densities of states are of both spins, and are converged to about 5%, except beside narrow peaks and in dips. Those at the Fermi level are averaged over about 0.1 eV, so beside a steep edge they take in its tail.", "These states are calculated without spin–orbit coupling, which would split In 5p."], "caution": "Some of these results are doubtful; see the notes after them.", "structure": {"cell": {"a": 11.415, "c": 8.579}, "sites": [["Zn", "18f", 0.3903, 0, 0], ["Zn", "18h", 0.0812, 0.9188, 0.7681], ["In", "3b", 0, 0, 0.5], ["Al", "18h", 0.1315, 0.8685, 0.063]], "relaxed_in": "r²SCAN", "starting_structure": "a calculated one from the Alexandria database"}, "values": {"filled_shells": {"Zn 3d": {"electrons_per_atom": 10.0, "centre_eV": -7.86, "lower_mark_eV": -8.3, "upper_mark_eV": -7.4}, "In 5s": {"electrons_per_atom": 1.7, "centre_eV": -5.48, "lower_mark_eV": -8.7, "upper_mark_eV": -2.1}, "In 5p": {"electrons_per_atom": 2.5, "centre_eV": -3.46, "lower_mark_eV": -7.9, "upper_mark_eV": -0.5}, "Al 3p": {"electrons_per_atom": 3.0, "centre_eV": -3.82, "lower_mark_eV": -8.2, "upper_mark_eV": -0.9}}, "states_at_the_fermi_level_per_eV_per_atom": 0.35, "mean_states_per_eV_per_atom_in_ranges_from_the_fermi_level": {"−1.5 to 0 eV": 0.29, "−0.3 to 0 eV": 0.28, "0 to 0.3 eV": 0.34, "0 to 1.5 eV": 0.37}, "shares_at_the_fermi_level_percent": {"Al 3p": 33, "In 5p": 11, "Zn 3d": 2, "In 5s": 1, "the rest": 52}, "states_at_the_fermi_level_per_eV_per_atom_of_its_element": {"Zn 3d": 0.011, "In 5s": 0.076, "In 5p": 0.75, "Al 3p": 0.36}}, "ground_state": {"method": "r²SCAN", "program": "our DFT code", "energy_above_hull_meV_per_atom": 107, "magnetic_order": "none"}, "notes_on_the_results": {"notes": ["Within 1.5 eV of the Fermi level the density of states, per eV and atom and averaged over about 0.1 eV, is highest (0.40) at +1.40 eV. Within 1.5 eV of the Fermi level it is lowest (0.27) at −0.20 eV.", "The rest of the states lies in shells that aren't named, such as most elements' outer s, or in no orbital, as between the atoms. At the Fermi level it is so large that the named shells are a poor description. Most metals' empty p shells aren't projected on, so their neighbours' counts and shares take in part of that weight."]}, "run_times": {"this_property": ["Our DFT code, r²SCAN single point with density of states (19 atoms, 6×6×6 k-mesh, 10×10×10 k-mesh for the density of states): 29 s on 16 vCPUs (Intel Xeon)."]}}